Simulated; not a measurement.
{"material": "ZrO2 with Gd on 6.25% of the cation sites, Ga on 6.25% of the cation sites and compensating vacancies on 3.12% of the O sites, stress-free", "wanted": "its permittivity, stiffness and piezoelectric constants", "series": ["ZrO2 with 2 X on cation sites, 2 Ga on cation sites and 2 anion vacancies, in a cell of 32 formula units, stress-free: the element X changes", "Fluorite oxides with 2 Gd on cation sites, 2 Ga on cation sites and 2 anion vacancies, in a cell of 32 formula units, stress-free: the host changes", "ZrO2 with n Gd on cation sites, n Ga on cation sites and n anion vacancies, in a cell of 32 formula units, stress-free: the number n changes"], "method": "Plane-wave PAW DFT in our DFT code, at 0 K, in a neutral periodic cell of 32 formula units, Zr28Gd2Ga2O62, with a smooth cutoff centred at 570 eV (510 in HSE06). Structures were searched with the learned potential PET-MAD, and relaxed on the forces of r²SCAN+rVV10. The cations are in one fixed quasi-random arrangement. Vacancies and guest anions are on the lowest sites that a search of each stress-free phase found. The search for the tetragonal phase leans against forms in which Hf and Zr lose their eighth bond, so such a form can lie lower. The cell's edges are relaxed and its angles held, but for the monoclinic one. The 4f shell of Gd is held in the core. Values in r²SCAN, PBEsol, LDA and HSE06 are each relaxed again in that functional, on its own lattice. Gaps are between the last filled and the first empty level on four k-points that include Γ, after a search for lower electronic states. Optical permittivities and Born charges are by perturbation theory, on k-points that our DFT code refines. The ions' harmonic response, the stiffness and the Berry phases are by finite differences on the k-point (¼, ¼, ¼), and in HSE06 on those four points.", "definitions": "Permittivities are relative and at fixed strain, stiffnesses are at fixed field, and piezoelectric constants are the proper ones. All are those of one domain, with no part from moving walls, hopping defects or a change of phase. Axes 1, 2 and 3 are x, y and z, which lie along or near each cell's a, b and c. In the polar phase a is the long axis, and c points along the polarisation as counted from the fluorite structure. The tetragonal phase has a cell like the fluorite's, and its fourfold axis is that of its largest shift, which is usually a. d33f is along c, with the plane across it clamped. A mean is a third of the trace. The effective polar frequency is that at which one vibration with all the Born charges' strength would give the ions' part of the permittivity. The shifts are means along axis 3, for a field or a strain along it, and linearity is tested only there. Coordinations are Hoppe's effective ones.", "known_errors": ["Mean errors of r²SCAN+rVV10 against measurements at room temperature, with marks that were set beforehand: monoclinic and polar fluorites' static permittivity, 17% on 4 values (mark 25%); bulk yttria-stabilised zirconia's static permittivity, 21% on 4 values (mark 20%) and 44% on 1 change with doping, which misses; doped tetragonal and cubic films' static permittivity, 41% on 6 values (mark 25%), which misses; yttria-stabilised zirconia's optical permittivity, 9% on 1 value (mark 10%).", "For HfO2 and its alloys alone, the sizes were off by these amounts: static permittivity −31 to +145% (8 values).", "For ZrO2 and its alloys alone, the sizes were off by these amounts: static permittivity −11 to +27% (6 values); optical permittivity +9% (1 value).", "Laboratories differ by up to about half on these permittivities. Stiffnesses, piezoelectric constants, strained films and uncompensated vacancies weren't checked against measurements.", "Against denser k-meshes, in one or two doped cells, the semilocal permittivities, stiffnesses and e33 moved by 0.2% at most, and the shears' e by under 2%, but the one k-point splits tetragonal HfO2's two equal principal values by up to 6%.", "In 16 polar cells VASP, along our DFT code's patterns of shifts, differed on average by 2.9% in the ions' part of ε33, 3.7% in e33 and 0.6% in C33.", "In 3 doped hafnias, the standard deviation between two or three quasi-random arrangements was 0 to 2% in the monoclinic phase's mean static permittivity, 1 to 5% in the polar one's, 18 to 39% in the tetragonal one's and 7 to 43% in e33.", "In 5 doped zirconias, the standard deviation between two or three quasi-random arrangements was 0 to 1% in the monoclinic phase's mean static permittivity, 1 to 10% in the polar one's, 2 to 7% in the tetragonal one's and 3 to 32% in e33."], "doubts": ["Some of these results are doubtful; see the notes after them."], "phases": {"polar orthorhombic (Pca2₁)": {"mean_static_permittivity": {"r²SCAN+rVV10": 32.8, "r²SCAN": 37.6, "PBEsol": 29.4, "HSE06": 35.2}, "static_permittivity_11_22_33": {"r²SCAN+rVV10": [21.9, 25.9, 50.6], "r²SCAN": [21.0, 27.5, 64.2], "PBEsol": [22.6, 27.2, 38.4], "HSE06": [20.3, 26.6, 58.9]}, "mean_optical_permittivity": {"r²SCAN+rVV10": 4.89, "r²SCAN": 4.86, "PBEsol": 5.33, "HSE06": 4.52}, "e33_C_per_m2": {"r²SCAN+rVV10": -0.99, "r²SCAN": -0.15, "PBEsol": -0.99, "HSE06": 0.33}, "e31_C_per_m2": {"r²SCAN+rVV10": 0.57, "r²SCAN": 1.43, "PBEsol": -0.11, "HSE06": 1.39}, "e32_C_per_m2": {"r²SCAN+rVV10": -3.76, "r²SCAN": -4.22, "PBEsol": -2.08, "HSE06": -3.31}, "e15_C_per_m2": {"r²SCAN+rVV10": 0.24, "r²SCAN": -0.07, "PBEsol": 0.19, "HSE06": -0.09}, "e24_C_per_m2": {"r²SCAN+rVV10": 0.94, "r²SCAN": 0.91, "PBEsol": 0.89, "HSE06": 0.81}, "d33_pm_per_V": {"r²SCAN+rVV10": 2.4, "r²SCAN": 19.0, "PBEsol": -0.9, "HSE06": 24.3}, "d31_pm_per_V": {"r²SCAN+rVV10": 21.4, "r²SCAN": 71.9, "PBEsol": 6.2, "HSE06": 78.1}, "d32_pm_per_V": {"r²SCAN+rVV10": -22.0, "r²SCAN": -60.0, "PBEsol": -7.8, "HSE06": -52.9}, "d15_pm_per_V": {"r²SCAN+rVV10": 16.5, "r²SCAN": -4.1, "PBEsol": 7.2, "HSE06": -4.2}, "d24_pm_per_V": {"r²SCAN+rVV10": 22.4, "r²SCAN": 16.1, "PBEsol": 16.8, "HSE06": 14.0}, "d33f_pm_per_V": {"r²SCAN+rVV10": -0.07, "r²SCAN": 6.3, "PBEsol": -1.92, "HSE06": 9.65}, "C11_C22_C33_GPa": {"r²SCAN+rVV10": [301, 293, 365], "r²SCAN": [271, 309, 365], "PBEsol": [305, 316, 353], "HSE06": [265, 335, 372]}, "C23_C13_C12_GPa": {"r²SCAN+rVV10": [118, 99, 124], "r²SCAN": [126, 87, 124], "PBEsol": [119, 104, 125], "HSE06": [131, 79, 121]}, "C44_C55_C66_GPa": {"r²SCAN+rVV10": [65, 39, 69], "r²SCAN": [65, 28, 79], "PBEsol": [64, 48, 79], "HSE06": [68, 26, 82]}, "Hill_bulk_and_shear_moduli_GPa": {"r²SCAN+rVV10": [169, 65], "r²SCAN": [163, 57], "PBEsol": [181, 74], "HSE06": [154, 57]}, "gap_eV": {"r²SCAN+rVV10": 4.0, "r²SCAN": 4.06, "PBEsol": 3.54, "HSE06": 5.21}, "lattice_constants_A": {"r²SCAN+rVV10": [5.272, 5.074, 5.116], "r²SCAN": [5.292, 5.093, 5.128], "PBEsol": [5.26, 5.063, 5.105], "HSE06": [5.277, 5.08, 5.113]}, "no_value": {"LDA": "It relaxed to a structure nearer to the tetragonal phase. It ended 0.21 Å rms from the pure tetragonal phase, with 0 atoms over 0.7 Å from its sites, and 16% of the way to the polar phase."}, "what_explains_them_in_r²SCAN+rVV10": {"volume_per_cation_site_A3": 34.22, "density_g_per_cm3": 6.067, "by_element": {"Gd": {"coordination": 6.7, "bond_A": 2.306, "bader_charge_e": 2.21, "mean_born_charge_e": 4.02, "shift_against_O_pm_per_MV_per_cm": 3.39, "shift_against_O_pm_per_percent_of_strain": -1.7}, "Zr": {"coordination": 6.5, "bond_A": 2.138, "bader_charge_e": 2.68, "mean_born_charge_e": 5.3, "shift_against_O_pm_per_MV_per_cm": 2.34, "shift_against_O_pm_per_percent_of_strain": -0.91}, "Ga": {"coordination": 4.9, "bond_A": 1.957, "bader_charge_e": 1.99, "mean_born_charge_e": 3.43, "shift_against_O_pm_per_MV_per_cm": 0.52, "shift_against_O_pm_per_percent_of_strain": 0.75}, "O": {"coordination": 3.3, "bond_A": 2.13, "bader_charge_e": -1.35, "mean_born_charge_e": -2.63}}, "largest_shear_stress_that_the_held_shape_leaves_GPa": 1.2, "anions'_mean_polar_shift_A": 0.24, "vacancies'_and_guest_anions'_sites": [{"what": "anion vacancy", "bonded_sites": ["Ga", "Zr", "Zr"], "nearest_dopant_A": 2.1, "nearest_vacancy_A": 2.8}, {"what": "anion vacancy", "bonded_sites": ["Ga", "Zr", "Zr"], "nearest_dopant_A": 2.2, "nearest_vacancy_A": 2.8}], "effective_polar_frequency_per_cm": 249, "ions'_part_of_the_permittivity_33": {"linear": 45.7, "between fields of ±1 MV/cm": 47.9}, "with_the_ions_clamped": {"e33_C_per_m2": 0.54, "C33_GPa": 418}, "ions'_part_of_e33_C_per_m2": {"linear": -1.53, "between strains of ±0.5%": -1.58}}}, "tetragonal (P4₂/nmc)": {"mean_static_permittivity": {"r²SCAN+rVV10": 31.0, "r²SCAN": 32.5, "PBEsol": 33.3, "LDA": 30.5, "HSE06": 31.6}, "static_permittivity's_principal_values": {"r²SCAN+rVV10": [27.8, 29.2, 36.0], "r²SCAN": [29.3, 30.8, 37.5], "PBEsol": [29.4, 31.1, 39.3], "LDA": [26.8, 28.5, 36.1], "HSE06": [28.8, 29.9, 36.1]}, "mean_optical_permittivity": {"r²SCAN+rVV10": 4.97, "r²SCAN": 4.95, "PBEsol": 5.42, "LDA": 5.4, "HSE06": 4.61}, "Hill_bulk_and_shear_moduli_GPa": {"r²SCAN+rVV10": [211, 74]}, "gap_eV": {"r²SCAN+rVV10": 4.38, "r²SCAN": 4.39, "PBEsol": 3.89, "LDA": 3.9, "HSE06": 5.57}, "lattice_constants_A": {"r²SCAN+rVV10": [5.134, 5.135, 5.093], "r²SCAN": [5.149, 5.147, 5.105], "PBEsol": [5.12, 5.121, 5.081], "LDA": [5.077, 5.077, 5.042], "HSE06": [5.132, 5.131, 5.09]}, "share_of_Hf_and_Zr_with_eight_bonds_of_those_that_vacancies_allow": {"r²SCAN+rVV10": 0.86, "r²SCAN": 0.86, "PBEsol": 0.86, "LDA": 0.9, "HSE06": 0.86}, "what_explains_them_in_r²SCAN+rVV10": {"volume_per_cation_site_A3": 33.57, "density_g_per_cm3": 6.183, "by_element": {"Gd": {"coordination": 7.9, "bond_A": 2.353, "bader_charge_e": 2.23, "mean_born_charge_e": 4.05, "shift_against_O_pm_per_MV_per_cm": 0.77}, "Zr": {"coordination": 6.6, "bond_A": 2.149, "bader_charge_e": 2.69, "mean_born_charge_e": 5.36, "shift_against_O_pm_per_MV_per_cm": 1.26}, "Ga": {"coordination": 4.1, "bond_A": 1.893, "bader_charge_e": 1.99, "mean_born_charge_e": 3.27, "shift_against_O_pm_per_MV_per_cm": 1.24}, "O": {"coordination": 3.3, "bond_A": 2.142, "bader_charge_e": -1.35, "mean_born_charge_e": -2.66}}, "largest_shear_stress_that_the_held_shape_leaves_GPa": 0.8, "anions'_mean_tetragonal_shift_along_a_b_c_A": [0.17, 0.16, 0.01], "vacancies'_and_guest_anions'_sites": [{"what": "anion vacancy", "bonded_sites": ["Zr", "Zr", "Zr", "Zr"], "nearest_dopant_A": 4.0, "nearest_vacancy_A": 5.7}, {"what": "anion vacancy", "bonded_sites": ["Zr", "Zr", "Zr", "Zr"], "nearest_dopant_A": 4.2, "nearest_vacancy_A": 5.7}], "effective_polar_frequency_per_cm": 259, "ions'_part_of_the_permittivity_33": {"linear": 30.7, "between fields of ±1 MV/cm": 30.8}}}, "monoclinic (P2₁/c)": {"mean_static_permittivity": {"r²SCAN+rVV10": 20.3, "r²SCAN": 20.3, "PBEsol": 20.6, "LDA": 19.9, "HSE06": 19.3}, "static_permittivity's_principal_values": {"r²SCAN+rVV10": [17.3, 21.1, 22.5], "r²SCAN": [17.4, 21.0, 22.4], "PBEsol": [17.7, 21.6, 22.6], "LDA": [17.1, 20.9, 21.8], "HSE06": [16.8, 20.0, 21.2]}, "mean_optical_permittivity": {"r²SCAN+rVV10": 4.74, "r²SCAN": 4.71, "PBEsol": 5.14, "LDA": 5.14, "HSE06": 4.38}, "Hill_bulk_and_shear_moduli_GPa": {"r²SCAN+rVV10": [169, 78]}, "gap_eV": {"r²SCAN+rVV10": 4.22, "r²SCAN": 4.26, "PBEsol": 3.72, "LDA": 3.7, "HSE06": 5.42}, "lattice_constants_A": {"r²SCAN+rVV10": [5.319, 5.148, 5.197], "r²SCAN": [5.343, 5.168, 5.209], "PBEsol": [5.315, 5.148, 5.192], "LDA": [5.264, 5.104, 5.15], "HSE06": [5.332, 5.164, 5.193]}, "what_explains_them_in_r²SCAN+rVV10": {"angles_deg": [90.0, 90.0, 98.5], "volume_per_cation_site_A3": 35.18, "density_g_per_cm3": 5.9, "by_element": {"Gd": {"coordination": 6.8, "bond_A": 2.311, "bader_charge_e": 2.21, "mean_born_charge_e": 4.0, "shift_against_O_pm_per_MV_per_cm": 0.55}, "Zr": {"coordination": 6.5, "bond_A": 2.134, "bader_charge_e": 2.68, "mean_born_charge_e": 5.23, "shift_against_O_pm_per_MV_per_cm": 0.61}, "Ga": {"coordination": 4.6, "bond_A": 1.957, "bader_charge_e": 1.99, "mean_born_charge_e": 3.48, "shift_against_O_pm_per_MV_per_cm": 1.09}, "O": {"coordination": 3.3, "bond_A": 2.131, "bader_charge_e": -1.34, "mean_born_charge_e": -2.6}}, "largest_shear_stress_that_the_held_shape_leaves_GPa": 1.8, "vacancies'_and_guest_anions'_sites": [{"what": "anion vacancy", "bonded_sites": ["Ga", "Zr", "Zr"], "nearest_dopant_A": 2.1, "nearest_vacancy_A": 8.6}, {"what": "anion vacancy", "bonded_sites": ["Ga", "Zr", "Zr"], "nearest_dopant_A": 2.1, "nearest_vacancy_A": 8.6}], "effective_polar_frequency_per_cm": 328, "ions'_part_of_the_permittivity_33": {"linear": 15.8, "between fields of ±1 MV/cm": 15.8}}}}, "changes": {"from": "ZrO2, stress-free", "the polar phase's mean static permittivity": {"r²SCAN+rVV10": 7.8, "r²SCAN": 11.8, "PBEsol": 3.0, "HSE06": 10.4, "methods_agree_on_the_sign": "yes"}, "the polar phase's e33, in C/m²": {"r²SCAN+rVV10": 0.67, "r²SCAN": 1.33, "PBEsol": 0.57, "HSE06": 1.74, "methods_agree_on_the_sign": "yes"}, "the polar phase's d33 with its plane clamped, in pm/V": {"r²SCAN+rVV10": 4.36, "r²SCAN": 10.2, "PBEsol": 2.37, "HSE06": 13.21, "methods_agree_on_the_sign": "yes"}, "the tetragonal phase's mean static permittivity": {"r²SCAN+rVV10": -17.7, "r²SCAN": -24.3, "PBEsol": -18.2, "LDA": -9.7, "HSE06": -20.7, "methods_agree_on_the_sign": "yes"}, "the monoclinic phase's mean static permittivity": {"r²SCAN+rVV10": 0.5, "r²SCAN": 0.2, "PBEsol": 0.0, "LDA": 0.4, "HSE06": 0.1, "methods_agree_on_the_sign": "too close to tell"}}, "r²SCAN+rVV10_structure_of_the_polar_phase": {"cell_A": [[10.545, 0.0, 0.0], [0.0, 10.149, 0.0], [0.0, 0.0, 10.232]], "fractional_positions": {"Gd": "0.9858 0.9955 0.9970; 0.4941 0.4905 0.5009", "Zr": "0.9846 0.9931 0.4993; 0.0137 0.7576 0.7472; 0.0193 0.7572 0.2538; 0.9833 0.4950 0.9992; 0.9874 0.4973 0.4982; 0.0128 0.2621 0.7509; 0.0158 0.2583 0.2546; 0.7579 0.9932 0.7522; 0.7711 0.9702 0.2398; 0.7327 0.7435 0.9869; 0.7378 0.7607 0.5022; 0.7630 0.4828 0.2487; 0.7424 0.2685 0.9906; 0.7432 0.2711 0.5216; 0.4795 0.9734 0.9840; 0.4898 0.9975 0.5010; 0.5114 0.7446 0.7415; 0.5177 0.7568 0.2474; 0.4832 0.4842 0.0064; 0.5096 0.2574 0.7559; 0.2604 0.9913 0.7475; 0.2712 0.9957 0.2458; 0.2322 0.7521 0.0000; 0.2389 0.7627 0.5009; 0.2647 0.4907 0.7534; 0.2622 0.4934 0.2513; 0.2322 0.2579 0.0063; 0.2344 0.2605 0.5053", "Ga": "0.7798 0.5071 0.7401; 0.4880 0.2779 0.2693", "O": "0.8556 0.8581 0.8679; 0.8849 0.8628 0.6238; 0.8734 0.8505 0.3755; 0.8759 0.8465 0.1278; 0.9297 0.5986 0.8251; 0.8204 0.5951 0.5738; 0.9326 0.5882 0.3182; 0.8117 0.5826 0.0727; 0.8549 0.3728 0.8674; 0.8932 0.3632 0.6232; 0.8631 0.3565 0.3770; 0.8900 0.3558 0.1229; 0.9066 0.1146 0.8266; 0.8178 0.0970 0.5765; 0.9151 0.0953 0.3274; 0.7913 0.1051 0.0959; 0.6081 0.8737 0.8647; 0.6359 0.9030 0.6190; 0.6247 0.8980 0.3683; 0.6303 0.8931 0.1122; 0.6804 0.6406 0.8188; 0.5723 0.6758 0.5686; 0.6791 0.6466 0.3283; 0.5690 0.6510 0.0749; 0.5979 0.3715 0.8912; 0.6508 0.3950 0.6496; 0.6209 0.3509 0.3745; 0.6318 0.3687 0.1314; 0.6557 0.1323 0.8618; 0.5756 0.1621 0.5800; 0.3618 0.8538 0.8727; 0.3860 0.8620 0.6234; 0.3710 0.8670 0.3713; 0.3864 0.8495 0.1192; 0.4320 0.5858 0.8274; 0.3184 0.6030 0.5857; 0.4289 0.5947 0.3083; 0.3121 0.5836 0.0683; 0.3571 0.3545 0.8805; 0.3797 0.3495 0.6332; 0.3562 0.3594 0.3770; 0.3861 0.3494 0.1332; 0.4223 0.0887 0.8203; 0.3216 0.0926 0.5677; 0.4608 0.1034 0.3132; 0.3366 0.0936 0.0712; 0.1176 0.8849 0.8671; 0.1351 0.8951 0.6203; 0.1169 0.8976 0.3736; 0.1444 0.8885 0.1290; 0.1773 0.6517 0.8261; 0.0685 0.6633 0.5699; 0.1821 0.6587 0.3275; 0.0631 0.6614 0.0734; 0.1099 0.3883 0.8783; 0.1352 0.3972 0.6262; 0.1134 0.3915 0.3770; 0.1344 0.3980 0.1268; 0.1702 0.1490 0.8336; 0.0695 0.1571 0.5784; 0.1847 0.1552 0.3275; 0.0781 0.1620 0.0908"}}, "notes_on_the_results": {"doubts": ["The polar phase's softest strain has a modulus of 24 GPa in r²SCAN+rVV10, 14 GPa in r²SCAN, 38 GPa in PBEsol and 11 GPa in HSE06, so the constants d that involve it are uncertain.", "The methods disagree widely on the polar phase's e33, in C/m²: from -0.99 to 0.33."]}, "run_times": ["one phase's search with PET-MAD, and its r²SCAN+rVV10 relaxations in our DFT code, 6 runs (94 atoms): 657 to 7,172 s each on 8 vCPUs (AMD EPYC, Intel Xeon).", "r²SCAN+rVV10 relaxations and responses to fields and strains, for 3 phases, in our DFT code (94 atoms): 2,705 s on 16 vCPUs (AMD EPYC).", "the phases relaxed again in r²SCAN, in our DFT code, with steps from PET-MAD (94 atoms): 282 s on 8 vCPUs (Intel Xeon).", "r²SCAN relaxations and responses to fields and strains, for 3 phases, in our DFT code (94 atoms): 1,327 s on 16 vCPUs (AMD EPYC 9R45).", "the phases relaxed again in PBEsol, in our DFT code, with steps from PET-MAD (94 atoms): 155 s on 8 vCPUs (Intel Xeon).", "PBEsol relaxations and responses to fields and strains, for 3 phases, in our DFT code (94 atoms): 2,102 s on 16 vCPUs (AMD EPYC 9755).", "the phases relaxed again in LDA, in our DFT code, with steps from PET-MAD (94 atoms): 234 s on 8 vCPUs (Intel Xeon).", "LDA relaxations and responses to fields and strains, for 2 phases, in our DFT code (94 atoms): 498 s on 16 vCPUs (AMD EPYC).", "HSE06 relaxations and responses to fields and strains, for 3 phases, in our DFT code (94 atoms): 25,572 s on 16 vCPUs (Intel Xeon)."]}